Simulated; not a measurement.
{"formula": "CuMn2(AsO4)2", "space_group": "P-1", "property": "relaxed structure and formation energy", "method": {"name": "r²SCAN+U (U = 1.7 eV on Mn)", "program": "dft", "known_error": "On oxides and halides with a U in our tests, it missed measured formation enthalpies by 0.03 eV per atom and volumes by 1% on average. Its competing phases and elements may have used any of our builds. Put on one zero, their energies agreed within 0.13 meV per atom in nine of ten, but about one magnetic run in fifty ended in another state."}, "notes": ["The hull is built from a list of measured and predicted phases of these elements, in the same method. Most of those were relaxed by a learned potential and then loosely by DFT, which in a few left the potential's cell as it was.", "The energies of the metals with a U, and of O₂, F₂ and Cl₂, each have a shift that is fitted to measured formation enthalpies.", "A label such as O1 counts that element's sites, in the structure's order.", "The formation energy is relative to fcc Cu, Mn's fitted energy, black As (not its usual form) and O₂'s fitted energy.", "Our list of phases has no other structure of this formula, so none was compared.", "r²SCAN binds monovalent Cu in oxides too weakly against divalent Cu and the metal, by about 0.1 eV for each Cu atom in our test against measurement. So it makes Cu₂O unstable against CuO and Cu, though the real one is stable.", "Its gap is called direct or indirect in the zone of the magnetic cell, which is twice as large as the crystal's primitive cell and folds its bands.", "r²SCAN+U can choose the wrong magnetic order, or give one to a crystal that really has none."], "caution": "Some of these results are doubtful; see the notes after them.", "structure": {"cell": {"a": 5.063, "b": 5.498, "c": 6.803, "alpha": 69.66, "beta": 86.63, "gamma": 69.14}, "sites": [["Cu", "1a", 0, 0, 0], ["Mn", "2i", 0.2723, 0.2435, 0.3099], ["As", "2i", 0.3705, 0.3478, 0.778], ["O", "2i", 0.1563, 0.6753, 0.6583], ["O", "2i", 0.2329, 0.2063, 0.0074], ["O", "2i", 0.3068, 0.6476, 0.1635], ["O", "2i", 0.4007, 0.152, 0.6279]], "relaxed_in": "r²SCAN+U (U = 1.7 eV on Mn)", "before_relaxation": {"source": "a calculated one from the Open Quantum Materials Database", "space_group": "P-1", "cell": {"a": 5.117, "b": 5.37, "c": 6.745, "alpha": 68.21, "beta": 85.56, "gamma": 68.64}, "sites": [["Cu", "1a", 0, 0, 0], ["Mn", "2i", 0.2605, 0.2293, 0.3162], ["As", "2i", 0.3718, 0.3635, 0.7756], ["O", "2i", 0.1599, 0.7103, 0.6492], ["O", "2i", 0.2269, 0.2113, 0.0099], ["O", "2i", 0.3038, 0.6386, 0.1618], ["O", "2i", 0.3952, 0.162, 0.6246]]}}, "values": {"formation_energy_eV_per_atom": -1.622, "energy_above_hull_meV_per_atom": 0, "band_gap_eV": 1.09, "gap_is_direct": false, "least_direct_gap_eV": 1.15, "density_g_per_cm3": 4.53, "volume_Å3_per_atom": 12.73, "magnetic_order": "antiferromagnetic", "kind_of_order_is_decided_in_this_method": true, "net_moment_μB_per_formula_unit": 0.0, "dimensions_of_bonding": 3, "is_polar": false, "nearest_neighbours_Å": {"As–O": 1.67, "Cu–O": 1.92, "Mn–O": 2.07}, "neighbours": {"Cu": "4 O (2 at 1.92 and 2 at 1.99 Å) [CuO₄ square]", "Mn": "5 O at 2.07 to 2.17 Å", "As": "4 O at 1.67 to 1.72 Å [AsO₄ tetrahedron]", "O1": "1 As at 1.67 Å and 1 Mn at 2.07 Å (As–O–Mn 116°)", "O2 and O3": "1 As at 1.71 to 1.72 Å, 1 Cu at 1.92 to 1.99 Å and 1 Mn at 2.16 to 2.17 Å", "O4": "1 As at 1.69 Å and 2 Mn at 2.13 Å"}, "shortest_distances_of_other_pairs_Å": {"Mn–Mn": 3.27, "Cu–Mn": 3.43}, "lowest_mixture_of_other_formulas": [{"formula": "Mn2As2O7", "space_group": "C2/m", "share_of_atoms": 0.846, "formation_energy_eV_per_atom": -1.753, "structure_is_from": "the Materials Project"}, {"formula": "CuO", "space_group": "C2/c", "share_of_atoms": 0.154, "formation_energy_eV_per_atom": -0.845, "structure_is_from": "the Materials Project"}], "energy_above_that_mixture_meV_per_atom": -9}, "notes_on_the_results": {"notes": ["DFT reaches this structure both by itself and after a learned potential has taken the relaxation's first steps. No distortion of lower symmetry was looked for, except any that an order of spins or orbitals brings, so the crystal may be unstable against one.", "Through its 4 O, Cu shares corners with 4 Mn and 4 As. Through its 5 O, Mn shares an edge with 1 Mn, and corners with 2 Cu and 5 As. Through its 4 O, As shares corners with 2 Cu and 5 Mn.", "Occupations of the d shells' natural orbitals, out of 1 for each spin, with U = 1.7 eV on Mn: Mn, majority 1.00 × 2, 0.99 × 2, 0.98 and minority 0.09, 0.06, 0.04, 0.03, 0.02.", "The crystal has moments on Cu, which has no U, and in our tests on such compounds the gap in r²SCAN+U was typically a third of HSE06's."]}, "run_times": {"relaxation_and_ground_state": ["The learned potential PET-OMat, first guess at the structure, which DFT may not use (13 atoms): 9 s on 4 vCPUs (Intel Xeon).", "r²SCAN+U single point (13 atoms, 60 k-points, spin-polarised): 19 s on 4 vCPUs (AMD EPYC).", "r²SCAN+U single point, 35 runs (spin-polarised): from 8 s (13 atoms, 120 k-points, light settings) to 26 s (26 atoms, 140 k-points) on 16 vCPUs (AMD EPYC), summing to 8.8 min.", "r²SCAN+U relaxation, 4 runs (spin-polarised): from 21 s (13 atoms, 120 k-points, 7 steps) to 23 s (13 atoms, 75 k-points, 7 steps) on 16 vCPUs (AMD EPYC), summing to 87 s.", "r²SCAN+U search for the lowest filling of the orbitals (13 atoms, 18 k-points, spin-polarised, light settings): 21 s on 4 vCPUs (AMD EPYC).", "r²SCAN+U single point with band energies, 3 runs (26 atoms, 140 k-points, spin-polarised): from 30 s (bands at 15 k-points) to 66 s (bands at 135 k-points) on 16 vCPUs (AMD EPYC), summing to 2.3 min.", "Together these used 3.4 vCPU-hours."]}}